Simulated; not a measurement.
{"subject": "Diffusion of one Cu adatom on Cu(111) with W in a quarter of its top layer", "series": ["Adatoms on Cu(111) with W in a quarter of its top layer, in which the adatom changes", "Cu adatoms on Cu(111), with a solute in a quarter of its top layer, in which the solute changes"], "substrate": "The cell has Cu₆₀W₄ and one adatom, in 10.08 × 10.08 Å at 60°, and is 21.7 Å high. It was cut from the fcc crystal (a = 3.564 Å in PBEsol), with close-packed rows along x, and its lowest 32 atoms are held. The added element's arrangement is a chosen model, p(2×2), and wasn't compared with others, such as mixed, clustered or misfitted ones. In PBEsol the slab's moments of over 0.3 μB are all parallel. The clean slab was relaxed in each semilocal method, also from one random shake, which found nothing lower by over 0.02 eV. No other reconstruction was tried, whatever the real face does.", "method": {"PBEsol": "Plane-wave PAW in the DFT code, with a cutoff of 420 eV (the middle of a smooth one), 3 × 3 k-points centred on Γ, Gaussian smearing of 0.15 eV extrapolated to zero, and a dipole correction. Spin is collinear, with a free moment. Each site and saddle is converged to 0.03 eV/Å on DFT's own forces, and each saddle's DFT curvature along its path is negative or nearly zero, unless a doubt says otherwise. Forces had an SCF tolerance of 1e-6 eV an atom, which is looser than the default. Each energy had the default, and the program's search for lower electronic states. In a magnetic slab that search keeps the order of the slab's moments.", "r²SCAN+rVV10": "Converged in the same way at its own lattice constant (-0.1%), with a cutoff of 450 eV. Its points began at PBEsol's, and it had no search of its own for other sites or paths.", "RPBE": "Converged in the same way at its own lattice constant (+3.1%), with a cutoff of 420 eV. PBEsol's points didn't give its barriers, so it had a search of its own, from those paths.", "search": "The learned potential PET-MAD-S v1.6.0, corrected to this case's 32 PBEsol points, proposed the structures. From 10 unlike places it found 3 sites and traced 3 paths between sites, and 6 exchanges with one surface atom, of which DFT followed the lowest if it came within about 0.6 eV of the hops. Every energy here is DFT's, but which sites a saddle joins, and the stability of each point in other directions, rest on that corrected potential.", "left_out": "The energies have no zero-point or thermal part, and no spin–orbit coupling. The cell is neutral, and the surface has no defects but those named."}, "known_errors": ["No measurement on a strained, capped, alloyed or partly covered metal was compared. Against 87 measured barriers on flat faces, mostly of metals, r²SCAN+rVV10's median error is 26% (0.08 eV), more often too high than too low, which misses our mark of 20%. Between cases that share an adatom or a substrate and differ by over 0.1 eV, it has the right order in 169 of 186 pairs, with a mean error of 47% of the mean difference. The measurements have errors too, and those of different laboratories sometimes differ severalfold. On the 67 that all three have, the median errors are 25% in r²SCAN+rVV10, 26% in PBEsol and 19% in RPBE.", "Against 26 measured adsorption energies of metal atoms, nearly all on metals, r²SCAN+rVV10's median error is 26% (0.53 eV; always guessing the measured median gives 15%), and it binds too strongly in 21. That misses our mark of 10%.", "A harder search from other starts, begun on another potential, was made for 24 random cases of this sort. It changed none of 31 barriers by over 0.03 eV, and 2 more had a value in only one of the searches. Rearranged structures are only met by chance, and it met one over 0.1 eV below the usual search's lowest in 1 of those cases. In one its lowest site was 1.6 eV (20%) higher.", "In 15 random cases on flat metals, two more layers with a finer k-mesh and more vacuum changed barriers by a mean of 0.01 eV (2% of their mean size) and at most 0.03 eV, and adsorption energies by a mean of 0.04 eV (1% or less of their mean size) and at most 0.14 eV. In 1 case the larger cell gave no barrier. In one more the two cells' lowest sites were unlike structures, 2.8 eV apart.", "In 11 random cases on flat metals, a wider cell changed barriers by a mean of 0.01 eV (3% of their mean size) and at most 0.07 eV, and adsorption energies by a mean of 0.04 eV (1% of their mean size) and at most 0.11 eV. In one more the two cells' lowest sites were unlike structures, 1.1 eV apart."], "meanings": "An adsorption energy is from the clean slab and the free atom, and is negative where the atom binds. A barrier for hopping is the highest saddle on the lowest route that was found from the adatom's lowest site to a copy of it, less that site's energy. A structure counts as rearranged, and not as a site, if an atom of the slab has left its place, or if the adatom lies over 2 Å below where it would touch the slab from above (by covalent radii). In an exchange the adatom takes a surface atom's place, and that atom becomes the adatom. Its barrier also counts from the lowest site.", "energies_eV": {"barrier for hopping, in the easiest direction": {"PBEsol": 0.091, "r²SCAN+rVV10": 0.148, "RPBE": 0.154}, "barrier for exchange with a surface atom": {"PBEsol": 0.461, "r²SCAN+rVV10": 0.514, "RPBE": 0.576}, "adsorption energy": {"PBEsol": -3.261, "r²SCAN+rVV10": -3.379, "RPBE": -2.53}}, "agreement_between_methods": ["The barrier for hopping spans 0.063 eV among these 3 methods, or 48% of their mean size.", "The adsorption energy spans 0.849 eV among these 3 methods, or 28% of their mean size.", "Of the easiest hop and exchange, the easiest hop is lower in PBEsol, r²SCAN+rVV10 and RPBE.", "They agree on the sign of each energy that more than one of them gives."], "rates_per_second": {"about": "At 25, 100, 250 and 400 °C, for crossing one copy of that saddle from the site that its barrier counts from, by transition-state theory with no tunnelling or recrossing. Every method takes PBEsol's prefactors, which treat the adatom alone, on a held slab, as a quantum harmonic oscillator. The prefactors haven't been checked against measurements, and an error of 0.1 eV in a barrier changes a rate 49-fold at 25 °C and 5.6-fold at 400 °C.", "hopping, in the easiest direction": {"prefactor": "2.0e12, 2.0e12, 2.0e12, 2.0e12 (from vibrations of 1.8, 3.9 and 5.8 THz at the site, and 3.3 and 6.1 THz across the saddle)", "note": "The barrier is under 3 kT from 100 °C in PBEsol, and from 400 °C in r²SCAN+rVV10 and RPBE. The motion is then no longer by separate hops, and the rate is only a scale.", "PBEsol": "5.8e10, 1.2e11, 2.6e11, 4.2e11", "r²SCAN+rVV10": "6.3e9, 2.0e10, 7.5e10, 1.6e11", "RPBE": "5.0e9, 1.7e10, 6.5e10, 1.4e11", "fastest_over_slowest": "12, 7.1, 4, 3"}, "exchange with a surface atom": {"prefactor": "2.0e12, 2.0e12, 2.0e12, 2.0e12 (assumed to be that for hopping in the easiest direction, so these rates may be tenfold off or more)", "PBEsol": "3.2e4, 1.2e6, 7.2e7, 7.0e8", "r²SCAN+rVV10": "4.1e3, 2.3e5, 2.2e7, 2.8e8", "RPBE": "3.7e2, 3.3e4, 5.6e6, 9.7e7", "fastest_over_slowest": "88, 36, 13, 7.3"}}, "routes_in_PBEsol": {"barrier for hopping, in the easiest direction": "Routes of this height span the whole plane. On the corrected potential one of them has 5 moves, of 1.0, 0.6, 1.7, 1.7 and 0.6 Å, and advances by (-2.5, 4.4) Å.", "barrier for exchange with a surface atom": "On the corrected potential the Cu atom that is pushed out ends 2.6 Å from where the adatom was."}, "sites_and_saddles_in_PBEsol": {"lowest site": {"place": "a bridge", "nearest_neighbours_A": "2 Cu at 2.31, 1 Cu at 2.56, 1 W at 2.68", "height_over_the_clean_slab's_outermost_atom_A": 1.63, "most_displaced_atom_of_the_slab": "Cu, by 0.26 Å", "adatom's_Bader_charge_e": 0.0, "adatom's_Hirshfeld_moment_muB_along_the_top_layer's": 0.01, "change_in_the_work_function_eV": -0.28, "atoms_around_the_adatom_A": "Cu 0.00 0.00 0.00; Cu -0.57 -1.38 -1.76; Cu 0.91 1.19 -1.76; Cu -1.76 1.02 -1.57; W 1.90 -1.10 -1.54; W -3.05 -1.16 -1.61; W -0.52 3.22 -1.61; Cu -0.50 0.29 -3.70; Cu 0.77 -3.38 -1.64; Cu 3.32 1.02 -1.64; Cu -1.83 -3.38 -1.63; Cu 2.02 3.28 -1.63"}, "saddle of the hop": {"energy_over_the_lowest_site_eV": 0.091, "place": "a bridge", "nearest_neighbours_A": "1 Cu at 2.34, 1 W at 2.40", "height_over_the_clean_slab's_outermost_atom_A": 1.93, "most_displaced_atom_of_the_slab": "Cu, by 0.10 Å", "adatom's_Bader_charge_e": -0.03, "adatom's_Hirshfeld_moment_muB_along_the_top_layer's": 0.03, "change_in_the_work_function_eV": -0.35, "adatom's_rough_share_of_the_motion_along_the_path": 0.94, "atoms_around_the_adatom_A": "Cu 0.00 0.00 0.00; Cu -1.19 -0.06 -2.01; W 1.40 -0.04 -1.95; Cu 0.11 2.13 -1.84; Cu 0.09 -2.19 -1.85; Cu -2.45 2.17 -1.95; Cu -2.42 -2.22 -1.95; Cu 2.62 2.15 -1.96; Cu 2.67 -2.20 -1.95; Cu 0.11 -0.76 -4.05; W -3.69 -0.03 -1.93"}, "saddle of the exchange": {"energy_over_the_lowest_site_eV": 0.461, "nearest_neighbours_A": "1 Cu at 2.29, 2 Cu at 2.34, 2 W at 2.59", "height_over_the_clean_slab's_outermost_atom_A": 1.01, "most_displaced_atom_of_the_slab": "Cu, by 2.16 Å, with its neighbours 2 Cu at 2.29, 1 Cu at 2.30, 1 W at 3.05 Å", "adatom's_Bader_charge_e": -0.17, "adatom's_Hirshfeld_moment_muB_along_the_top_layer's": 0.0, "change_in_the_work_function_eV": -0.09, "adatom's_rough_share_of_the_motion_along_the_path": 0.55, "atoms_around_the_adatom_A": "Cu 0.00 0.00 0.00; Cu 1.94 -1.14 0.40; Cu -0.75 1.93 -1.09; Cu -2.05 -0.32 -1.09; W -0.56 -2.34 -0.95; W 1.74 1.66 -0.95; Cu 0.54 1.12 -3.10; Cu -0.70 -1.03 -3.10; Cu 3.35 -0.21 -1.16; Cu 1.85 -2.81 -1.17; Cu 1.79 -1.04 -2.98; Cu -1.99 1.15 -3.13; W -3.25 1.88 -1.00; Cu 0.61 4.03 -0.99; Cu -3.18 -2.54 -0.99"}, "other site 1": {"energy_over_the_lowest_site_eV": -0.001, "place": "an hcp hollow (above an atom of the second layer)", "nearest_neighbours_A": "2 Cu at 2.39, 1 W at 2.45", "height_over_the_clean_slab's_outermost_atom_A": 1.89, "most_displaced_atom_of_the_slab": "Cu, by 0.05 Å", "adatom's_Bader_charge_e": -0.03, "adatom's_Hirshfeld_moment_muB_along_the_top_layer's": 0.04, "change_in_the_work_function_eV": -0.36, "atoms_around_the_adatom_A": "Cu 0.00 0.00 0.00; Cu -1.16 0.83 -1.92; Cu 0.14 -1.42 -1.92; W 1.39 0.80 -1.85; Cu -2.38 -1.38 -1.89; Cu 0.16 3.00 -1.90; Cu 2.68 -1.37 -1.90; Cu 0.13 0.08 -3.99"}, "other site 2": {"energy_over_the_lowest_site_eV": 0.009, "place": "0.3 Å from an fcc hollow (above no atom of the second layer)", "nearest_neighbours_A": "2 Cu at 2.37, 1 W at 2.47", "height_over_the_clean_slab's_outermost_atom_A": 1.84, "most_displaced_atom_of_the_slab": "Cu, by 0.09 Å", "adatom's_Bader_charge_e": -0.03, "adatom's_Hirshfeld_moment_muB_along_the_top_layer's": 0.04, "change_in_the_work_function_eV": -0.33, "atoms_around_the_adatom_A": "Cu 0.00 0.00 0.00; Cu 0.29 1.40 -1.89; Cu -1.07 -0.95 -1.89; W 1.47 -0.85 -1.79; Cu -2.30 1.33 -1.83; Cu 2.76 1.32 -1.86; Cu 0.23 -3.05 -1.86; Cu -1.03 0.59 -3.93; W -1.04 3.52 -1.83; W -3.57 -0.86 -1.83"}}, "in_the_other_searches": {"RPBE": {"lowest site": {"place": "an hcp hollow (above an atom of the second layer)", "nearest_neighbours_A": "2 Cu at 2.49, 1 W at 2.50", "size_of_the_adatom's_moment_muB": 0.08}, "saddle of the easiest hop": {"place": "an hcp hollow (above an atom of the second layer)", "nearest_neighbours_A": "1 Cu at 2.40, 1 Cu at 2.41, 1 Cu at 2.42", "size_of_the_adatom's_moment_muB": 0.03}}}, "clean_surface": {"work_function_eV": {"PBEsol": 4.82, "r²SCAN+rVV10": 4.92, "RPBE": 4.63}, "top_layer's_d_band_centre_from_the_Fermi_level_eV": {"PBEsol": {"Cu": -3.04, "W": -0.66}}, "largest_Hirshfeld_moment_of_an_atom_muB": {"PBEsol": 0.5, "r²SCAN+rVV10": 1.25, "RPBE": 1.14}}, "free_atom": {"moment_muB": {"PBEsol": 1.0, "r²SCAN+rVV10": 1.0, "RPBE": 1.0}}, "run_times": ["r²SCAN+rVV10 relaxation of a bulk metal in the DFT code (1 atoms): 8 s on 8 vCPUs (AMD EPYC).", "r²SCAN+rVV10 relaxation of a clean slab (64 atoms): 583 s on 16 vCPUs (AMD EPYC).", "PBEsol relaxation of a bulk metal in the DFT code (1 atoms): 7 s on 8 vCPUs (AMD EPYC).", "PBEsol relaxation of a clean slab, 2 runs (64 atoms): 58 to 523 s each on 16 vCPUs (AMD EPYC).", "search for sites and paths on the learned potential PET-MAD-S v1.6.0 (65 atoms): 366 s on 8 vCPUs (AMD EPYC).", "PBEsol single points that steer the search in the DFT code, 6 runs (65 atoms): 109 to 251 s each on 16 vCPUs (AMD EPYC).", "search for sites and paths on the learned potential PET-MAD-S v1.6.0, corrected to the DFT points so far, 7 runs (65 atoms): 508 to 984 s each on 8 vCPUs (AMD EPYC, Intel Xeon).", "PBEsol points that settle a minimum, and its search for lower states, in the DFT code, 3 runs (65 atoms): 405 to 525 s each on 16 vCPUs (AMD EPYC, Intel Xeon).", "PBEsol points that settle a saddle, and its search for lower states, in the DFT code, 5 runs (65 atoms): 459 to 700 s each on 16 vCPUs (AMD EPYC, Intel Xeon).", "PBEsol single point of a clean slab, with the search for lower states, in the DFT code (64 atoms): 554 s on 16 vCPUs (AMD EPYC).", "PBEsol states of a free atom in the DFT code (1 atoms): 11 s on 8 vCPUs (AMD EPYC).", "PBEsol single points for the adatom's vibrations in the DFT code, 2 runs (65 atoms): 304 to 370 s each on 16 vCPUs (AMD EPYC).", "r²SCAN+rVV10 single point of a clean slab, with the search for lower states, in the DFT code (64 atoms): 303 s on 16 vCPUs (AMD EPYC).", "r²SCAN+rVV10 states of a free atom in the DFT code (1 atoms): 31 s on 8 vCPUs (AMD EPYC).", "r²SCAN+rVV10 points that settle a saddle, and its search for lower states, in the DFT code, 4 runs (65 atoms): 283 to 629 s each on 16 vCPUs (AMD EPYC).", "r²SCAN+rVV10 points that settle a minimum, and its search for lower states, in the DFT code, 3 runs (65 atoms): 369 to 553 s each on 16 vCPUs (AMD EPYC).", "RPBE relaxation of a bulk metal in the DFT code (1 atoms): 6 s on 8 vCPUs (AMD EPYC).", "RPBE relaxation of a clean slab, 2 runs (64 atoms): 55 to 228 s each on 16 vCPUs (AMD EPYC).", "RPBE single point of a clean slab, with the search for lower states, in the DFT code (64 atoms): 483 s on 16 vCPUs (AMD EPYC).", "RPBE states of a free atom in the DFT code (1 atoms): 11 s on 8 vCPUs (AMD EPYC).", "RPBE points that settle a saddle, and its search for lower states, in the DFT code, 4 runs (65 atoms): 246 to 919 s each on 16 vCPUs (AMD EPYC).", "RPBE points that settle a minimum, and its search for lower states, in the DFT code, 3 runs (65 atoms): 419 to 735 s each on 16 vCPUs (AMD EPYC).", "RPBE single points that steer the search in the DFT code, 4 runs (65 atoms): 121 to 170 s each on 16 vCPUs (AMD EPYC)."]}